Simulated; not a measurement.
{"formula": "YIrGa4Al", "space_group": "P4/mmm", "property": "orbital make-up of the electronic states", "method": {"name": "r²SCAN, with Löwdin's projections of the states", "program": "our DFT code", "known_error": "In our tests on 61 crystals, our DFT code and VASP agreed within 0.05 eV on a centre and 1 point on a share nine times in ten, but another choice of orbitals often changes a share by 10 to 60% of itself, and typically moves a centre by 0.1 eV, or by 0.3 for an early metal's d and 0.7 for a metal's p."}, "notes": ["Our DFT code projects the states on free atoms' orbitals, made orthogonal by Löwdin's method, and our own script averages over energy, so counts and shares are approximate.", "A shell's centre is the mean energy of the middle 80% of its filled states, over all its element's atoms, and its marks are the means around their 10% and 90% points. Its count includes its share of the bonds, so a formally empty shell has one too.", "Energies are from the Fermi level, and states are counted down to −12 eV, or −17 for Y 4d, Ga 4s, Ga 4p and Al 3p. A shell may have gaps between its marks, so its centre is a mean and needn't be a level. Weight in a distant band can pull a mark far out, and the centre too.", "Densities of states are of both spins, and are converged to about 5%, except beside narrow peaks and in dips. Those at the Fermi level are averaged over about 0.1 eV, so beside a steep edge they take in its tail.", "The rest of the states lies in shells that aren't named, such as most elements' outer s, or in no orbital, as between the atoms. Most metals' empty p shells aren't projected on, so their neighbours' counts and shares take in part of that weight.", "The d shell of Y is wide enough to take in part of the neighbours' states, so its weight in the filled states and at the Fermi level can be too high.", "These states are calculated without spin–orbit coupling, which would split Ir 5d."], "structure": {"cell": {"a": 4.323, "c": 6.777}, "sites": [["Y", "1a", 0, 0, 0], ["Ir", "1b", 0, 0, 0.5], ["Ga", "4i", 0, 0.5, 0.3026], ["Al", "1c", 0.5, 0.5, 0]], "relaxed_in": "r²SCAN", "starting_structure": "a calculated one from the Open Quantum Materials Database"}, "values": {"filled_shells": {"Y 4d": {"electrons_per_atom": 2.5, "centre_eV": -2.95, "lower_mark_eV": -6.9, "upper_mark_eV": -0.7}, "Ir 5d": {"electrons_per_atom": 8.1, "centre_eV": -3.34, "lower_mark_eV": -5.7, "upper_mark_eV": -1.4}, "Ga 4s": {"electrons_per_atom": 1.1, "centre_eV": -6.87, "lower_mark_eV": -9.7, "upper_mark_eV": -2.6}, "Ga 4p": {"electrons_per_atom": 2.0, "centre_eV": -3.84, "lower_mark_eV": -8.2, "upper_mark_eV": -0.9}, "Al 3p": {"electrons_per_atom": 2.0, "centre_eV": -3.35, "lower_mark_eV": -8.1, "upper_mark_eV": -0.9}}, "states_at_the_fermi_level_per_eV_per_atom": 0.26, "mean_states_per_eV_per_atom_in_ranges_from_the_fermi_level": {"−1.5 to 0 eV": 0.34, "−0.3 to 0 eV": 0.26, "0 to 0.3 eV": 0.27, "0 to 1.5 eV": 0.32}, "shares_at_the_fermi_level_percent": {"Ga 4p": 42, "Y 4d": 16, "Ir 5d": 16, "Al 3p": 11, "Ga 4s": 10, "the rest": 5}, "states_at_the_fermi_level_per_eV_per_atom_of_its_element": {"Y 4d": 0.3, "Ir 5d": 0.3, "Ga 4s": 0.045, "Ga 4p": 0.19, "Al 3p": 0.2}}, "ground_state": {"method": "r²SCAN", "program": "our DFT code", "energy_above_hull_meV_per_atom": 92, "magnetic_order": "none"}, "notes_on_the_results": {"notes": ["Within 1.5 eV of the Fermi level the density of states, per eV and atom and averaged over about 0.1 eV, is highest (0.53) at the lower end of that range. Within 1.5 eV of the Fermi level it is lowest (0.22) at +1.15 eV."]}, "run_times": {"this_property": ["Our DFT code, r²SCAN single point with density of states (7 atoms, 384 k-points, 2,250-point k-mesh for the density of states): 32 s on 4 vCPUs (AMD EPYC)."]}}